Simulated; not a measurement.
{"formula": "GaSiSe3", "space_group": "P-31m", "property": "dielectric response", "method": {"name": "r²SCAN perturbation theory for the field, and r²SCAN+rVV10 finite displacements for the vibrations, at 0 K", "program": "dft", "known_error": "In our tests against measurements, in r²SCAN, electronic permittivities of main-group and closed-shell compounds were typically 4% too high (65 crystals), and static ones under 20 were 4% off (85, mostly measured at room temperature)."}, "notes": ["In our tests on crystals that have gaps under 1.5 eV and no Pb or Bi, the electronic permittivity was up to 40% off.", "The indices and the reflectance, at normal incidence, hold well below the gap and above the vibrations, and the polarisability is by Clausius and Mossotti's relation. A single permittivity is a mean over directions, and the single index and the reflectance follow from the mean electronic permittivity. The principal indices are listed lowest first, and the birefringence is their spread.", "Tensors have x along a and y in the plane of a and b, and a Born tensor is that of the atom at its site's listed position, with a row for each direction of the field.", "The listed frequencies are harmonic, at Γ and transverse, with each degenerate set given once. Stability away from Γ wasn't calculated.", "The remaining notes are on the crystal's structure and ground state.", "The gap in r²SCAN+rVV10 is typically 20 to 30% too narrow, by our tests."], "values": {"static_permittivity": 16.4, "electronic_permittivity": 8.58, "ionic_permittivity": 7.85, "refractive_index": 2.93, "principal_refractive_indices": [2.387, 3.165, 3.165], "birefringence": 0.777, "reflectance_below_the_gap": 0.241, "electronic_polarisability_Å3_per_formula_unit": 19.7, "static_permittivity_tensor": [[21.5, 0, 0], [0, 21.5, 0], [0, 0, 6.36]], "electronic_permittivity_tensor": [[10.0, 0, 0], [0, 10.0, 0], [0, 0, 5.7]], "born_charges_e": [{"site": "Ga", "mean": 3.46, "tensor": [[4.26, 0, 0], [0, 4.26, 0], [0, 0, 1.87]]}, {"site": "Si", "mean": 1.87, "tensor": [[2.57, 0, 0], [0, 2.57, 0], [0, 0, 0.46]]}, {"site": "Se", "mean": -1.78, "tensor": [[-2.67, 0, 0.34], [0, -1.89, 0], [0.22, 0, -0.77]]}], "infrared_active_frequencies_cm-1": [113, 117, 121, 159, 208, 299, 424], "permittivity_that_each_adds": [0.65, 0.01, 5.81, 0.68, 0.15, 0.06, 0.5], "other_optical_frequencies_cm-1": [69, 77, 126, 145, 148, 152, 160, 168, 218, 418, 547], "highest_polar_longitudinal_frequency_cm-1": 441}, "structure": {"cell": {"a": 6.315, "c": 6.682}, "sites": [["Ga", "2c", "1/3", "2/3", 0], ["Si", "2e", 0, 0, 0.1688], ["Se", "6k", 0.3505, 0, 0.2493]], "relaxed_in": "r²SCAN+rVV10", "starting_structure": "a calculated one from the Alexandria database"}, "ground_state": {"method": "r²SCAN+rVV10", "program": "dft", "energy_above_hull_meV_per_atom": 58, "magnetic_order": "none"}, "notes_on_the_results": {"notes": ["Of the 7.85 that the ions add to the mean permittivity, 5.81 comes from the vibration at 121 cm⁻¹ (kinetic energy 53% Ga and 47% Se), 0.68 from that at 159 cm⁻¹ (90% Se) and 0.65 from that at 113 cm⁻¹ (74% Se and 21% Ga). The polar vibrations' mean frequency, weighted by what each adds and taken over inverse squares, is 128 cm⁻¹.", "The lowest optical vibration's kinetic energy is 68% Ga and 32% Se, and the highest one's 99% Si.", "The structure's symmetry forbids piezoelectricity."]}, "run_times": {"this_property": ["r²SCAN+rVV10 finite-difference Γ-point phonons with their ground state (10 atoms, 81 k-points): 59 s on 16 vCPUs (Intel Xeon).", "r²SCAN DFPT permittivity and Born charges with their ground state (10 atoms, 81 k-points, further k-points of its own for the field's response): 47 s on 16 vCPUs (Intel Xeon).", "Together these used 28 vCPU-minutes."]}}